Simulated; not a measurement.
{"formula": "Na3Tl3PbCl8", "space_group": "R-3m", "property": "effective masses", "method": {"name": "r²SCAN+rVV10 without spin–orbit coupling or phonons, as the bare bands' conductivity masses, averaged over each edge's carriers at 300 K", "program": "The DFT code and BoltzTraP2 26.3.1", "known_error": "In our tests against HSE06 with spin–orbit coupling, r²SCAN's mean masses were 8% off for the electrons of 12 semiconductors and 13% off for the holes of nine, which were mostly too light."}, "notes": ["A carrier's mass is the harmonic mean over directions.", "The distance to the next band is the least at one k-point, among the states within 0.1 eV of the edge.", "Spin–orbit coupling on its heavy atoms can change the masses markedly.", "Coordinates of k are in the reciprocal axes of the conventional cell.", "The remaining notes are on the crystal's structure and ground state.", "Without spin–orbit coupling, the gap in r²SCAN+rVV10 of a halide of Tl or Pb is typically about 10% too narrow.", "With spin–orbit coupling a gap in r²SCAN+rVV10 is usually too narrow, so it needn't be nearer the real one than the gap without."], "structure": {"cell": {"a": 8.19, "c": 21.994}, "sites": [["Na", "9d", 0.5, 0, 0.5], ["Tl", "9e", 0.5, 0, 0], ["Pb", "3b", 0, 0, 0.5], ["Cl", "6c", 0, 0, 0.2365], ["Cl", "18h", 0.1626, 0.8374, 0.0954]], "relaxed_in": "r²SCAN+rVV10", "starting_structure": "a calculated one from the Alexandria database"}, "values": {"electron_mass_mₑ": 0.6, "electron_masses_by_direction_mₑ": {"in the ab plane": 0.56, "along c": 0.68}, "electron_density_of_states_mass_mₑ": 0.59, "effective_density_of_conduction_states_at_300_K_per_cm3": 1.1e+19, "conduction_bottom_at": "Γ", "distance_to_the_next_conduction_band_eV": 0.68, "hole_mass_mₑ": 2.7, "hole_masses_by_direction_mₑ": {"in the ab plane": 2.8, "along c": 2.6}, "hole_density_of_states_mass_mₑ": 5.2, "effective_density_of_valence_states_at_300_K_per_cm3": 3e+20, "valence_top_at": "zone-boundary point k = (0, 0, 1.5)", "distance_to_the_next_valence_band_eV": 0.04}, "ground_state": {"method": "r²SCAN+rVV10", "program": "dft", "energy_above_hull_meV_per_atom": 50, "magnetic_order": "none"}, "run_times": {"this_property": ["r²SCAN+rVV10 single point with band energies (15 atoms, 3×3×3 k-mesh, bands at 19 k-points): 16 s on 4 vCPUs (Intel Xeon).", "r²SCAN+rVV10 single point with band energies, 4 runs (15 atoms, 3×3×3 k-mesh): from 15 s (bands at 137 k-points) to 37 s (bands at 320 k-points) on 16 vCPUs (Intel Xeon), summing to 90 s.", "BoltzTraP2, band interpolation and Boltzmann transport (15 atoms, 5 bands, 371 irreducible k-points): 5 s on 4 vCPUs (AMD EPYC).", "Together these used 25 vCPU-minutes."]}}